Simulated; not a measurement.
{"material": "4 layers of BN, stacked as Ab Bc Ab Bc, with added electrons or holes", "series": ["4 layers of BN, stacked as Ab Bc Ab Bc: the density of added electrons changes"], "method": "Plane-wave PAW DFT in VASP, for free-standing layers, in r²SCAN+rVV10, rev-vdW-DF2, rev-vdW-DF2 with spin–orbit coupling and LDA at 550 eV and 36×36 k-points. Each method's structures were relaxed with no field or carriers, and their atoms are held, so only the electrons respond. Electrons are added, or for a negative density taken away, with Fermi–Dirac fillings at 300 K and a truncated Coulomb interaction. So their field is the same on both sides, as between two distant, equal gates. A point is null where that field would pull the electrons out into the vacuum. Energies are the electrons' free energies. There is no magnetism, and spin–orbit coupling only where it's named, though it can decide which valleys the carriers fill. VASP's BRMIX warning comes at the first mixing, since the runs start from neutral atoms. Each layer's type of structure is assumed, and it may never have been made in that form. The FFT grids are set by hand, so that compared runs share them, and VASP warns wherever one is under its accurate size.", "definitions": "A stacking's letters are its planes' sites from the bottom, with capitals for the anions and a space between layers. The potential's step is the electrostatic potential in the vacuum above less that below, and so is positive where the dipole points up. With carriers, each side's sloping potential is carried on to the plane midway between the outermost atoms. Each list runs over the stated points.", "known_errors": ["Against measurements, r²SCAN+rVV10's mean absolute error, as a share of their mean, is 38% for the steps of MoS₂'s and WSe₂'s bilayers with up to 5×10¹² carriers/cm² (Deb et al., arXiv:2206.12215; 9 values, mostly too high; 82% in changes between like cases, with 8 of 13 the right way; mark missed). The marks are our own, and were set beforehand. In rev-vdW-DF2 with spin–orbit coupling the error is 52%, with 13 of those changes the right way. Those devices had one gate, where this calculation has two, and their authors warn that the probe underestimates the step under a gate.", "With the atoms held, the lattice's own response is missing."], "added_electrons_1e13_per_cm2": [-3, -1, -0.3, 0], "stack": {"potential's_step_mV": {"r²SCAN+rVV10": [15.0, 42.5, 80.5, 115.8], "rev-vdW-DF2": [18.3, 51.5, 94.8, 133.6], "rev-vdW-DF2 with spin–orbit coupling": [18.3, 51.5, 94.8, 133.6], "LDA": [22.8, 64.6, 112.4, 151.6]}, "carriers'_share_on_each_layer_from_the_bottom": {"r²SCAN+rVV10": [[0.46, 0.05, 0.19, 0.31], [0.47, 0.07, 0.29, 0.17], [0.52, 0.08, 0.31, 0.09], null], "rev-vdW-DF2": [[0.46, 0.04, 0.2, 0.29], [0.49, 0.06, 0.3, 0.15], [0.55, 0.07, 0.31, 0.07], null], "rev-vdW-DF2 with spin–orbit coupling": [[0.46, 0.04, 0.2, 0.29], [0.49, 0.06, 0.3, 0.15], [0.55, 0.07, 0.31, 0.07], null], "LDA": [[0.46, 0.05, 0.22, 0.27], [0.49, 0.07, 0.32, 0.12], [0.56, 0.08, 0.31, 0.06], null]}, "Fermi_level_over_the_carriers'_band_edge_meV": {"r²SCAN+rVV10": [1.0, 36.0, 67.0, null], "rev-vdW-DF2": [-1.0, 34.0, 64.0, null], "rev-vdW-DF2 with spin–orbit coupling": [-1.0, 34.0, 64.0, null], "LDA": [-1.0, 33.0, 63.0, null]}}, "r²SCAN+rVV10_structure_of_the_stack": {"cell_A": [[2.1632, -1.2489, 0.0], [2.1632, 1.2489, 0.0], [0.0, 0.0, 24.0]], "fractional_positions": {"N": "0.0000 0.0000 0.2954; 0.3333 0.3333 0.4320; 0.0000 0.0000 0.5680; 0.3333 0.3333 0.7045", "B": "0.3333 0.3333 0.2955; 0.6667 0.6667 0.4320; 0.3333 0.3333 0.5680; 0.6667 0.6667 0.7045"}}, "run_times": ["r²SCAN+rVV10 relaxation in VASP, 2 runs (2 atoms): 38 to 69 s each on 8 vCPUs (AMD EPYC).", "r²SCAN+rVV10 relaxation in VASP (8 atoms): 348 s on 16 vCPUs (Intel Xeon).", "r²SCAN+rVV10 single point with carriers in VASP, 4 runs (8 atoms): 146 to 177 s each on 32 vCPUs (AMD EPYC, Intel Xeon).", "rev-vdW-DF2 relaxation in VASP, 2 runs (2 to 8 atoms): 56 to 186 s each on 8 vCPUs (AMD EPYC).", "rev-vdW-DF2 single point with carriers in VASP, 4 runs (8 atoms): 85 to 138 s each on 32 vCPUs (AMD EPYC, Intel Xeon).", "rev-vdW-DF2 single point with carriers and spin–orbit coupling in VASP, 4 runs (8 atoms): 523 to 722 s each on 32 vCPUs (AMD EPYC, Intel Xeon).", "LDA relaxation in VASP, 2 runs (2 to 8 atoms): 17 to 144 s each on 8 vCPUs (AMD EPYC, Intel Xeon).", "LDA single point with carriers in VASP, 4 runs (8 atoms): 33 to 109 s each on 32 vCPUs (AMD EPYC, Intel Xeon)."]}